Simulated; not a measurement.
{"what": "The passage of one Sc atom through monolayer 1H-NbS₂ with two S vacancies, one in each face and as close as they can be.", "series": ["Metals through monolayer 1H-NbS₂ with two S vacancies, one in each face and as close as they can be (the metal changes)", "Sc through openings in monolayer 1H-NbS₂ (the opening changes)", "Sc through sheets with two chalcogen vacancies, one in each face and as close as they can be (the sheet changes)"], "method": "Plane-wave PAW DFT in our DFT code, with a smooth cutoff about 330 eV, Gaussian smearing of 0.1 eV, a dipole correction and a search for lower electronic states at each minimum and top. Structures, and every value that names no other method, are from rev-vdW-DF2 on a shifted 2×2 k-mesh, at its own lattice constant. The values of r²SCAN+rVV10, RPBE are single points at those structures, and not their own minima or saddles. RPBE has no dispersion. In our tests r²SCAN+rVV10 made cells of this sheet magnetic with no guest, which is probably false and makes that method's values noisy. Each value under energies includes the change that rev-vdW-DF2 gave on a shifted 4×4 k-mesh. The periodic cell is neutral, with one guest, and the sheet free-standing, with no substrate, metal film or field. Energies are static, with no zero-point or thermal terms, and with collinear spin and no spin–orbit coupling.", "search": "The learned potential PET-MAD-S 1.6 proposed the structures: it dropped the atom on up to ten spots of each face (or of one, where they're alike) and put it at 16 random places in the sheet, all within 2.5 Å of the defect's middle, and relaxed 14 ways through, of which 3 had their minima relaxed in DFT. The minima and tops given here were then relaxed in rev-vdW-DF2, with every atom free and the cell fixed, the tops by a climbing elastic band. The atom was also dropped into the widest channel in rev-vdW-DF2 itself. The path is the lowest over all those hops, which may be joined through copies by symmetry. Hops that looked far lower than the highest weren't climbed. No path was tried on which the atom stays behind in place of one of the sheet's, so a lower route may exist.", "lab_check": "The barriers are unchecked, as we found no measured one for a metal's passage through a known opening. Against related measurements, mostly on supported sheets or bulk crystals, r²SCAN+rVV10 missed two of our marks. Taking a top under the free atom's energy plus 0.3 eV as passable, it gave 4 of 5 reported outcomes (3 of them inferred with DFT's help), but not the only one that was blocked, Au at bilayer silica. For K on graphene it gave a binding 46% (0.46 eV) stronger, and a height just over 7% lower, than those on graphite, against marks of 25% and 7%. It met our marks on 6 bond lengths in graphene's holes (1.2% off on average; 4 are EXAFS fits of N-doped carbon powders) and on adatoms' sites and magnetism (5 of 6 right, but not Co's site).", "known_errors": "The search can miss a lower path or minimum. A second one, with other random starts and twice the effort, moved 5 of 58 random cases' barriers by over 0.1 eV: one down by 0.4 eV (53%), and four up by 8 to 14%. Another learned potential led DFT to a barrier over 0.1 eV lower in 2 of 27 (by 4 to 5%), and to such a deeper minimum in 1 of 28 (by 7% of its binding). Cells about twice as large moved 10 barriers by 0.05 eV on average (1.5% of their mean, but 45% of the smallest), and their binding energies by up to 7%, though the cases that depend most on the k-mesh weren't among them. In 4 cases VASP, on the same structures, differed by up to 0.02 eV in the barrier (at most 8%) and up to 0.13 eV in the binding energy (29% of that one).", "definitions": "A minimum counts if the guest has pulled none of the sheet's atoms from its place and lies within 3.3 Å of the defect's axis, or else only where no other was found. A landing is the lowest such one that an atom dropped from that side relaxed into, which can lie within the sheet, or at which the proposed paths stopped at over 2.1 Å from the middle on that side, if the way from there has the same top. A barrier is the path's top over that landing, so it leaves out the energy to get away again afterwards. The binding energy is the free atom's and the empty sheet's, less that of the deepest minimum that counts, which needn't lie on the path. A height is over the sheet's middle plane, as that lies about the atom. The solid metal is hcp Sc.", "empty_sheet": {"cell": "Nb16S30", "unstrained_lattice_constant_A": 3.332, "faces_are_alike": true, "widest_straight_channel_radius_to_the_nuclei_A": 1.89, "cell_moment_muB": {"rev-vdW-DF2": 0.0, "r²SCAN+rVV10": 1.86, "RPBE": 0.59}, "work_function_of_the_upper_face_eV": 6.1, "about": "This is the lowest form that was found from starts near the plain cut. One whose atoms have hopped to other sites could be lower.", "largest_move_as_the_opening_relaxed_A": 0.08}, "free_atom_moment_muB": {"rev-vdW-DF2": 1.0, "r²SCAN+rVV10": 1.0, "RPBE": 1.0}, "outcome": "A trap lies on the path, out of which the atom has to climb about 2.3 eV in rev-vdW-DF2, more than the barrier from above.", "energies": {"barrier_from_above_eV": {"rev-vdW-DF2": 1.79, "r²SCAN+rVV10": 1.75, "RPBE": 1.84}, "binding_energy_eV": {"rev-vdW-DF2": 6.11, "r²SCAN+rVV10": 6.19, "RPBE": 5.47}, "top_over_the_free_atom_eV": {"rev-vdW-DF2": -4.32, "r²SCAN+rVV10": -4.44, "RPBE": -3.63}, "deepest_minimum_over_the_solid_metal_eV": {"rev-vdW-DF2": -1.99}, "top_over_the_solid_metal_eV": {"rev-vdW-DF2": -0.2}, "deepest_minimum_over_an_adatom_on_the_perfect_sheet_eV": {"rev-vdW-DF2": 0.78, "r²SCAN+rVV10": 0.5, "RPBE": 0.68}, "top_over_an_adatom_on_the_perfect_sheet_eV": {"rev-vdW-DF2": 2.57, "r²SCAN+rVV10": 2.25, "RPBE": 2.52}}, "agreement": {"barrier_from_above": "The 3 functionals span 0.09 eV (5% of rev-vdW-DF2's value), and agree on the sign.", "binding_energy": "The 3 functionals span 0.72 eV (12% of rev-vdW-DF2's value), and agree on the sign.", "top_over_the_free_atom": "The 3 functionals span 0.81 eV (19% of rev-vdW-DF2's value), and agree on the sign."}, "landing_from_above": {"height_A": 2.3, "nearest_neighbours_A": {"S": [2.4, 2.41], "Nb": [2.89, 2.91, 3.41]}, "guest_hirshfeld_moment_muB": 0.0, "guest_bader_charge_e": 1.36, "largest_move_of_a_sheet_atom_A": 0.1, "cell_moment_muB": {"rev-vdW-DF2": 0.0, "r²SCAN+rVV10": 0.95, "RPBE": 0.0}, "work_function_of_the_upper_face_eV": 5.31}, "top_of_the_path": {"height_A": 0.84, "nearest_neighbours_A": {"S": [2.41, 2.46, 2.49, 2.49, 2.63], "Nb": [3.02, 3.18, 3.2, 3.45]}, "guest_hirshfeld_moment_muB": 0.0, "guest_bader_charge_e": 1.61, "sheet_bonds_opened": ["Nb–S from 2.43 to 4.70 Å", "Nb–S from 2.43 to 3.42 Å", "Nb–S from 2.53 to 5.03 Å"], "sheet_bonds_made": ["Nb–S from 5.22 to 2.78 Å", "Nb–S from 4.09 to 2.40 Å", "Nb–S from 4.10 to 2.45 Å"], "largest_move_of_a_sheet_atom_A": 2.42, "cell_moment_muB": {"rev-vdW-DF2": 0.0, "r²SCAN+rVV10": 0.8, "RPBE": 0.0}, "work_function_of_the_upper_face_eV": 5.49, "energy_of_bending_the_sheet_alone_eV": 3.9}, "lower_minimum_with_an_atom_of_the_sheet_out_of_its_place": {"under_the_deepest_that_counts_eV": 0.49, "height_A": 2.32, "from_the_axis_A": 3.83, "nearest_neighbours_A": {"S": [2.37, 2.45], "Nb": [2.87, 2.92, 3.42]}, "sheet_bonds_opened": ["Nb–S from 2.53 to 5.17 Å", "Nb–S from 2.49 to 3.94 Å"], "sheet_bonds_made": ["Nb–S from 5.22 to 2.39 Å", "Nb–S from 4.10 to 2.39 Å"]}, "lower_minimum_away_from_the_opening": {"under_the_deepest_that_counts_eV": 0.26, "height_A": 2.67, "from_the_axis_A": 3.89, "nearest_neighbours_A": {"S": [2.32, 2.34, 2.34], "Nb": [3.31, 3.31, 3.34]}}, "path": {"about": "From above to below, in rev-vdW-DF2, without the finer mesh. Energies count from the landing from above, and the images' include the smearing's entropy.", "steps": [{"minimum_eV": 0.0, "height_A": 2.3, "nearest_neighbours_A": {"S": [2.4, 2.41], "Nb": [2.89, 2.91, 3.41]}}, {"hop": "climbed", "top_eV": 1.37, "images_height_A": [2.3, 2.32, 2.45, 2.84, 3.0, 2.85, 2.67], "images_eV": [0.0, 0.17, 0.41, 0.96, 1.38, 0.35, -0.25], "images_cell_moment_muB": [0, 0, 0, 0, 0, 0, 0]}, {"minimum_eV": -0.26, "height_A": 2.67, "nearest_neighbours_A": {"S": [2.32, 2.34, 2.34], "Nb": [3.31, 3.31, 3.34]}}, {"hop": "climbed", "top_eV": 0.71, "images_height_A": [2.67, 2.57, 2.39, 2.3, 2.06, 1.62], "images_eV": [-0.25, 0.33, 0.63, 0.5, 0.71, 0.44], "images_cell_moment_muB": [0, 0, 0, 0, 0, 0], "its_dips_relaxed": [{"minimum_eV": -0.49, "height_A": 2.32, "nearest_neighbours_A": {"S": [2.37, 2.45], "Nb": [2.87, 2.92, 3.42]}}]}, {"minimum_eV": 0.42, "height_A": 1.62, "nearest_neighbours_A": {"S": [2.44, 2.49, 2.61, 2.66, 2.89], "Nb": [2.97, 3.0, 3.23]}}, {"hop": "climbed", "top_eV": 1.82, "images_height_A": [1.62, 1.68, 1.45, 1.06, 0.93, 0.84, 0.79, 0.73], "images_eV": [0.44, 0.62, 1.42, 1.57, 1.34, 1.83, 1.4, 1.11], "images_cell_moment_muB": [0, 0, 0, 0, 0, 0, 0, 0], "its_dips_relaxed": [{"minimum_eV": 1.26, "height_A": 0.77, "nearest_neighbours_A": {"S": [2.43, 2.46, 2.47, 2.53, 2.7], "Nb": [3.0, 3.08, 3.14, 3.37]}}]}, {"minimum_eV": 1.08, "height_A": 0.73, "nearest_neighbours_A": {"S": [2.41, 2.46, 2.52, 2.54, 2.59], "Nb": [3.21, 3.29, 3.33, 3.38]}}, {"hop": "climbed", "top_eV": 1.33, "images_height_A": [0.73, 0.26, -0.1, -0.52, -0.56, -0.46, -0.29], "images_eV": [1.11, 1.36, 1.25, 0.89, 0.97, 0.9, 0.59], "images_cell_moment_muB": [0, 0, 0, 0, 0, 0, 0], "its_dips_relaxed": [{"minimum_eV": 0.84, "height_A": -0.63, "nearest_neighbours_A": {"S": [2.39, 2.4, 2.63, 2.64], "Nb": [2.9, 3.28, 3.36, 3.38]}}]}, {"minimum_eV": 0.58, "height_A": -0.29, "nearest_neighbours_A": {"S": [2.43, 2.45, 2.48, 2.49], "Nb": [3.13, 3.33, 3.44, 3.49]}}, {"hop": "climbed", "top_eV": 1.77, "images_height_A": [-0.29, -0.47, -0.6, -0.98, -1.04, -1.81, -2.26, -2.19, -2.3], "images_eV": [0.59, 1.1, 0.87, 1.26, 1.52, 1.77, 1.67, 0.8, 0.0], "images_cell_moment_muB": [0, 0, 0, 0, 0, 0, 0, 0, 0], "its_dips_relaxed": [{"minimum_eV": 0.84, "height_A": -0.62, "nearest_neighbours_A": {"S": [2.39, 2.4, 2.63, 2.64], "Nb": [2.9, 3.28, 3.37, 3.38]}}]}, {"minimum_eV": 0.0, "height_A": -2.3, "nearest_neighbours_A": {"S": [2.4, 2.41], "Nb": [2.89, 2.91, 3.41]}}], "crosses_this_far_from_the_axis_A": 2.3, "higher_paths_tops_eV": [2.2, 2.2]}, "structures": {"about": "Cartesian positions in Å, from rev-vdW-DF2, of the guest and of 24 of the sheet's atoms about its way.", "cell": [[13.329, 0.0, 0.0], [-6.664, 11.543, 0.0], [0.0, 0.0, 17.0]], "empty": ["Nb -1.64 0.95 0.00", "Nb -3.34 3.89 0.00", "S -1.66 2.81 1.55", "S -1.66 2.81 -1.55", "Nb 0.00 -1.89 0.00", "S 1.60 -2.84 1.55", "S 1.60 -2.84 -1.55", "Nb 1.64 0.94 0.00", "S 3.26 0.03 1.55", "S 3.26 0.03 -1.55", "Nb -0.01 3.82 0.00", "S 1.65 2.81 1.55", "S 1.65 2.81 -1.55", "S 0.00 5.76 1.56", "S 0.00 5.76 -1.56", "S -4.99 -2.88 -1.56", "Nb -5.04 0.94 0.00", "S -3.26 0.03 1.55", "S -3.26 0.03 -1.55", "S -4.98 2.88 1.55", "S -4.98 2.88 -1.55", "Nb -3.31 -1.91 0.00", "S -1.61 -2.84 1.55", "S -1.61 -2.84 -1.55"], "landing_from_above": ["Sc -0.02 1.27 2.29", "Nb -1.62 0.92 -0.09", "Nb -3.36 3.88 0.00", "S -1.71 2.84 1.60", "S -1.66 2.85 -1.55", "Nb 0.00 -1.86 -0.06", "S 1.60 -2.81 1.52", "S 1.62 -2.85 -1.57", "Nb 1.61 0.91 -0.08", "S 3.18 -0.01 1.56", "S 3.29 0.02 -1.59", "Nb 0.01 3.82 0.03", "S 1.69 2.83 1.61", "S 1.66 2.84 -1.54", "S 0.00 5.75 1.58", "S 0.00 5.74 -1.54", "S -5.00 -2.89 -1.54", "Nb -4.97 0.95 0.01", "S -3.18 -0.01 1.56", "S -3.30 0.01 -1.60", "S -5.00 2.87 1.56", "S -5.01 2.88 -1.54", "Nb -3.29 -1.91 -0.02", "S -1.60 -2.81 1.53", "S -1.61 -2.85 -1.58"], "top_of_the_path": ["Sc -2.55 1.89 1.01", "Nb -0.83 -0.76 1.52", "Nb -3.78 4.21 -0.78", "S -0.26 1.61 1.69", "S -1.74 3.10 -1.00", "Nb -0.25 -2.16 -0.58", "S 1.32 -2.51 1.40", "S 1.74 -2.64 -1.79", "Nb 1.75 1.14 0.36", "S 3.39 0.08 1.71", "S 3.16 0.14 -1.41", "Nb 0.17 3.90 0.32", "S 2.03 3.16 1.83", "S 1.58 2.85 -1.37", "S -0.14 5.86 1.67", "S -0.04 5.71 -1.43", "S -5.13 -2.87 -1.55", "Nb -5.14 0.82 -0.12", "S -3.29 -0.25 1.99", "S -2.87 0.26 -1.04", "S -4.80 2.93 1.23", "S -5.20 2.73 -1.90", "Nb -3.51 -1.90 -0.03", "S -1.76 -2.97 1.37", "S -2.03 -2.92 -1.88"]}, "run_times": ["relaxation with rev-vdW-DF2 in our DFT code (3 atoms): 11 s on 8 vCPUs (AMD EPYC).", "starting structures, relaxed by the learned potential PET-MAD-S 1.6 (46 atoms): 42 s on 4 vCPUs (AMD EPYC).", "rev-vdW-DF2 relaxations in our DFT code, with searches for lower electronic states, 35 runs (46 to 47 atoms): 63 to 369 s each on 16 vCPUs (AMD EPYC, Intel Xeon).", "a search for resting places and paths, by the learned potential PET-MAD-S 1.6 (47 atoms): 1,139 s on 8 vCPUs (Intel Xeon).", "rev-vdW-DF2 climbing elastic band in our DFT code, with a search for lower electronic states at its top, 9 runs (47 atoms): 130 to 616 s each on 16 vCPUs (AMD EPYC, Intel Xeon).", "single points in our DFT code, with searches for lower electronic states, by rev-vdW-DF2, r²SCAN+rVV10, RPBE, 4 runs (1 to 47 atoms): 42 to 1,640 s each on 16 vCPUs (AMD EPYC, Intel Xeon).", "single points in our DFT code, with searches for lower electronic states, by rev-vdW-DF2 (46 atoms): 71 s on 16 vCPUs (AMD EPYC).", "rev-vdW-DF2 relaxation of the solid metal in our DFT code (2 atoms): 21 s on 8 vCPUs (AMD EPYC)."]}